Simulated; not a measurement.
{"formula": "Na3AcNp2Te6", "space_group": "C2/m", "property": "Mössbauer parameters", "of": {"nucleus": "237Np"}, "method": {"name": "r²SCAN+rVV10", "program": "dft", "known_error": "In our tests its isomer shifts missed 6 measured ones by 6 mm/s on average, of a range of 92."}, "notes": ["The parameters are for atoms at rest. They are calculated with harder PAW data than usual. Velocities are for the γ ray of 59.54 keV. The coupling is eQVzz, for the ground level's tabulated quadrupole moment Q of +3886 mb (Stone, IAEA, INDC(NDS)-0833, 2021).", "The isomer shift is against NpAl₂, from the density at the nucleus by a straight line that is fitted to the measured shifts of 6 sites. So few sites, of which only one is in a metal, make the known error itself unsure. The one of Np(VI) was missed by 16 mm/s when it was left out of the fit. We haven't compared this nucleus's calculated couplings with measured ones.", "Spin–orbit coupling is left out, which can move the gradients at and beside Np and Te. In our tests it moved some heavy elements' by next to nothing, and Bi's in Bi₂Se₃ by over half.", "The gradients are those of the magnetic state, whose order, uneven filling of the orbitals or slight distortion can give a site a gradient or an asymmetry that the structure's symmetry forbids.", "The remaining notes are on the crystal's structure and ground state.", "A partly filled 5f shell has several states in r²SCAN, and a calculation can end in one that is up to 0.1 eV per atom above the lowest, with another gap and another ranking of the magnetic orders.", "The ground state's moments on neptunium are the spins alone, without the orbital moments that spin–orbit coupling brings. The real moments on neptunium, and their order, may be quite different, or they may vanish.", "With moments on an open 5f shell, the gap in r²SCAN+rVV10 was typically one to two thirds of HSE06's in our tests, both without spin–orbit coupling, which may narrow them.", "With spin–orbit coupling a gap in r²SCAN+rVV10 is usually too narrow, so it needn't be nearer the real one than the gap without.", "r²SCAN+rVV10 can choose the wrong magnetic order, or give one to a crystal that really has none."], "caution": "The crystal's structure or ground state is in some doubt; see the notes after the results.", "values": {"sites": {"Np": {"isomer_shift_mm_per_s": 25, "quadrupole_coupling_mm_per_s": null}}}, "structure": {"cell": {"a": 7.953, "b": 13.807, "c": 7.882, "beta": 109.81}, "sites": [["Na", "2a", 0, 0, 0], ["Na", "4g", 0, 0.3364, 0], ["Ac", "2d", 0, 0.5, 0.5], ["Np", "4h", 0, 0.1672, 0.5], ["Te", "4i", 0.236, 0, 0.7456], ["Te", "8j", 0.2452, 0.1726, 0.2548]], "relaxed_in": "r²SCAN+rVV10", "starting_structure": "a calculated one from the Alexandria database"}, "ground_state": {"method": "r²SCAN+rVV10", "program": "dft", "energy_above_hull_meV_per_atom": 3, "magnetic_order": "ferromagnetic", "kind_of_order_is_decided_in_this_method": false}, "notes_on_the_results": {"notes": ["At Np the calculation gives a quadrupole coupling eQVzz of +10.20 mm/s, from Vzz = +5.21 along b and η = 0.39, with Vzz in 10²¹ V/m².", "No quadrupole coupling is given as a value, since the f shell may be partly filled, and this calculation can't be relied on for which of its orbitals are filled.", "No hyperfine field is given, since at Np it usually comes mostly from the 5f electrons' orbital moment, which needs spin–orbit coupling.", "The remaining notes are on the crystal's structure and ground state.", "The magnetic order is undecided, since the states that were compared may fill their orbitals differently."]}, "run_times": {"this_property": ["r²SCAN+rVV10 single point with electric field gradients (12 atoms, 96 k-points, spin-polarised, 800 eV cutoff): 3.7 min on 16 vCPUs (Intel Xeon)."]}}